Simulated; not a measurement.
{"formula": "Nd2Zr2O7", "space_group": "Fd-3m", "property": "the optical frequencies, with the atoms that move in each", "method": {"name": "lattice dynamics at Γ, starting from the crystal as relaxed in BLYP", "program": "our DFT code", "run_in": "BLYP", "as_run": ["Our DFT code calculated the vibrations at Γ by perturbation theory in BLYP, for the relaxed crystal."], "in_general": "The harmonic frequencies at the zone centre of the primitive cell are calculated in the ground state's own method and magnetic order, for a metal or an insulator. They leave out the longitudinal shift, anharmonicity and the rest of the zone, so they can't show that a crystal is stable. Against 15 or more crystals' measurements, r²SCAN's and HSE06's highest frequency was typically 2 or 3% off, more if soft. Our DFT code gives the force constants, or VASP the forces on displaced atoms, from which our own scripts take them. The scripts impose the crystal's symmetry and the acoustic sum rule, and find the modes.", "caveats": ["Our PAW files hold the 4f electrons of Nd in the core, as those of a trivalent ion, so its 4f moments and levels are left out unless a method treats that shell by name."]}, "notes": ["Our DFT code calculated the vibrations at Γ by perturbation theory in BLYP, for the relaxed crystal."], "caution": "Some of these results are doubtful; see the notes after them.", "structure": {"origin_choice": 2, "cell": {"a": 10.873}, "sites": [["Nd", "16c", 0, 0, 0], ["Zr", "16d", 0.5, 0.5, 0.5], ["O", "8a", 0.125, 0.125, 0.125], ["O", "48f", 0.4168, 0.125, 0.125]], "relaxed_in": "BLYP", "starting_structure": "a measured one from the Crystallography Open Database"}, "values": {"lowest_optical_vibration_at_Γ_in_cm⁻¹": 3, "highest_vibration_at_Γ_without_the_longitudinal_shift_in_cm⁻¹": 713}, "notes_on_the_results": {"notes": ["Optical vibrations at Γ in cm⁻¹, each with the element that has the largest share of its kinetic energy: 3 (×3, 99% Nd), 63 (×2, 92% Nd), 75 (×3, 52% Nd), 114 (×3, 69% Nd), 120 (×3, 96% Zr), 124 (×2, 62% O), 178 (×3, 47% Zr), 201 (×3, 86% O), 220 (69% Nd), 230 (×3, 100% O), 267 (×3, 96% O), 278 (81% Zr), 281 (×3, 100% O), 299 (×2, 100% O), 300 (×3, 55% Zr), 344 (80% O), 358 (×3, 93% O), 362 (×2, 61% Zr), 387 (×3, 100% O), 464 (100% O), 468 (×3, 89% O), 503 (×3, 100% O), 520 (×3, 100% O), 529 (×3, 99% O), 713 (×3, 100% O). In a polar crystal these are the transverse frequencies.", "The lowest frequency is too near zero to tell whether the crystal would distort, since for such a vibration a real one under 20 cm⁻¹ can't be told from an imaginary one.", "Each element's frequency in cm⁻¹, if one of its atoms moved in every primitive cell, all in step, with the other atoms held, as a root mean square over sites and directions: Nd 127, Zr 222 and O 402. The root mean square of all the frequencies at Γ, with the three acoustic ones as zero, is 338 cm⁻¹."], "on_the_method": {"caveats": ["The lowest frequency is too near zero to tell whether the crystal would distort, since for such a vibration a real one under 20 cm⁻¹ can't be told from an imaginary one."]}}, "run_times": {"this_calculation": ["Our DFT code, BLYP DFPT Γ-point phonons with their ground state (22 atoms, 3×3×3 k-mesh): 20 s on 16 vCPUs (AMD EPYC)."]}}